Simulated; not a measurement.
{"formula": "RbCu2F4", "space_group": "I4_1/a", "property": "relaxed structure and formation energy", "method": {"name": "r²SCAN", "program": "dft", "known_error": "On oxides and halides in our tests, it missed measured formation enthalpies by 0.07 eV per atom and volumes by 1% on average. Its competing phases and elements may have used any of our builds. Put on one zero, their energies agreed within 0.13 meV per atom in nine of ten, but about one magnetic run in fifty ended in another state."}, "notes": ["A learned potential took the relaxation's first steps, and DFT finished it. No distortion of lower symmetry was looked for, except any that an order of spins or orbitals brings, so the crystal may be unstable against one.", "The hull is built from a list of measured and predicted phases of these elements, in the same method. Most of those were relaxed by a learned potential and then loosely by DFT, which in a few left the potential's cell as it was.", "In our tests the cohesive energies of 22 transition metals missed by 0.4 eV per atom on average, and a compound carries its elements' errors in proportion.", "The states at the Fermi level are averaged over about 0.1 eV.", "The formation energy is relative to bcc Rb, fcc Cu and F₂ molecules.", "Our list of phases has no other structure of this formula, so none was compared.", "Without a U, r²SCAN can turn an insulating oxide or halide with moments into a metal.", "r²SCAN can give a metal moments that are too large, or that the real one lacks, and can choose the wrong order."], "caution": "Some of these results are doubtful; see the notes after them.", "values": {"formation_energy_eV_per_atom": -1.993, "energy_above_hull_meV_per_atom": 99, "cohesive_energy_eV_per_atom": 3.71, "band_gap_eV": 0.0, "states_at_fermi_level_per_eV_per_atom": 0.45, "unenhanced_sommerfeld_coefficient_mJ_per_K2_per_mol_of_atoms": 1.06, "density_g_per_cm3": 4.45, "volume_Å3_per_atom": 15.38, "magnetic_order": "ferromagnetic", "kind_of_order_is_decided_in_this_method": false, "net_moment_μB_per_formula_unit": 1.0, "dimensions_of_bonding": 3, "is_polar": false, "nearest_neighbours_Å": {"Cu–F": 1.96, "Rb–F": 2.83}, "neighbours": {"Rb": "8 F (4 at 2.83 and 4 at 2.85 Å)", "Cu": "4 F (2 at 1.96 and 2 at 1.97 Å) [CuF₄ square]", "F": "2 Cu at 1.96 and 1.97 Å (123° apart) and 2 Rb at 2.83 and 2.85 Å"}, "shortest_distances_of_other_pairs_Å": {"Cu–Cu": 3.21, "Rb–Cu": 3.82}, "lowest_mixture_of_other_formulas": [{"formula": "RbCuF3", "space_group": "I4/mcm", "share_of_atoms": 0.714, "formation_energy_eV_per_atom": -2.38, "structure_is_from": "the Materials Project"}, {"formula": "CuF2", "space_group": "P2_1/c", "share_of_atoms": 0.214, "formation_energy_eV_per_atom": -1.833, "structure_is_from": "the Materials Project"}, {"formula": "Cu", "share_of_atoms": 0.071}], "energy_above_that_mixture_meV_per_atom": 99}, "structure": {"origin_choice": 2, "cell": {"a": 6.411, "c": 10.48}, "sites": [["Rb", "4a", 0, 0.25, 0.125], ["Cu", "8d", 0, 0, 0.5], ["F", "16f", 0.1374, 0.0024, 0.3327]], "relaxed_in": "r²SCAN", "before_relaxation": {"source": "a calculated one from the Alexandria database", "space_group": "I4_1/a", "origin_choice": 2, "cell": {"a": 6.529, "c": 10.583}, "sites": [["Rb", "4a", 0, 0.25, 0.125], ["Cu", "8d", 0, 0, 0.5], ["F", "16f", 0.1403, 0.0024, 0.3332]]}}, "notes_on_the_results": {"notes": ["Through its 4 F, Cu shares corners with 4 Cu (Cu–F–Cu 123°). That count leaves out Rb.", "The relaxed crystal is itself among the listed phases, one from Alexandria.", "The magnetic order is undecided, since the lowest states are too close to rank with confidence."]}, "run_times": {"relaxation_and_ground_state": ["The learned potential PET-MAD, first guess at the structure, which DFT may not use (14 atoms): 11 s on 4 vCPUs (Intel Xeon).", "r²SCAN single point, 4 runs (14 atoms): from 13 s (5×5×5 k-mesh, light settings) to 22 s (128 k-points, spin-polarised, light settings) on 4 vCPUs (Intel Xeon), summing to 73 s.", "r²SCAN single point, 9 runs (spin-polarised): from 8 s (14 atoms, 5×5×5 k-mesh, light settings) to 2.2 min (28 atoms, 216 k-points) on 16 vCPUs, summing to 5.0 min.", "r²SCAN relaxation, 2 runs (spin-polarised): 18 s (14 atoms, 200 k-points, 5 steps) and 1.9 min (28 atoms, 96 k-points, 7 steps) on 16 vCPUs (Intel Xeon).", "r²SCAN single point with band energies, 2 runs (14 atoms, 432 k-points, spin-polarised): 28 s (bands at 3 k-points) and 37 s (bands at 149 k-points) on 16 vCPUs (Intel Xeon).", "Together these used 2.3 vCPU-hours."]}}